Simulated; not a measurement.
{"material": "amorphous Hf₂₁Te₇₉ oxide", "family": "optical oxide films and glasses", "design": {"base": "Te", "second": "Hf", "second_percent": 21, "third": null, "third_percent": 0, "fourth": null, "fourth_percent": 0}, "nominal_atomic_percent": {"Hf": 7.0, "O": 66.67, "Te": 26.33}, "method": "The learned potential PET-MAD-S 1.6 cooled 6 melts of about 100 atoms (starting temperature 2900 to 3500 K) at 64 to 77 K/ps, with its pressure corrected to DFT's, to 45% of their starting temperature, and then to 300 K in a few ps. r²SCAN+rVV10 then relaxed each glass's atoms and volume at 0 K. Springs kept the hot anions from pairing. So fast a quench leaves more disorder than a real glass has, and the composition may really crystallise or unmix. VASP then calculated the cells in r²SCAN+rVV10 at one k-point, without spin. A cell counts as relaxed if no force is over 0.15 eV/Å. A learned potential proposes how the ions follow a strain or a field, and directions in which it slides are pinned. That can leave one cell's modulus a fifth too high. The moduli are Voigt's averages, an upper bound. Neighbours are counted within 1.32 times the cation's usual distance to its three nearest anions, and their means are over the cations. The mean bond length averages each kind of bond's median. The formation energy is from the elements' crystals and molecules, whose runs had their own cutoff and k-meshes, with no correction. The electrons' responses are plain r²SCAN's. The spectrum is of independent electrons on a finer mesh, with the empty bands raised by HSE06's shift. Tauc's line is fitted where α is 30,000 to 200,000 per cm, and no gap is given where it ends well below the cells' lowest transitions. The index is at 633 nm, from ε∞ in a finite field, with that spectrum's dispersion.", "check_against_measurements": {"summary": "Against measurements on dense films and bulk glasses of oxides and oxynitrides, this method's mean error, and its root-mean-square error in a change, were: density 1% low and 5% (45 cases); Young's modulus 18% low and 21% (29 cases); index 1% high and 3% (34 cases); dielectric constant κ 3% low and 37% (76 cases); Tauc gap 13% low and 23% (31 cases, and 1 with no value). Over amorphous materials of all sorts, they were 1% high and 2% for 50 bond lengths, and 1% high and 13% for 53 coordination numbers. No formation energy or thermal conductivity was compared.", "properties": {"density": {"bar": "met", "least_change_taken_as_resolved": "12%"}, "Young's modulus": {"bar": "missed, with an error in a change of 21% (23% among films), against a bar of 11% and 64% for predicting no change", "least_change_taken_as_resolved": "26%"}, "refractive index": {"bar": "missed, with an error in a change of 4.1% among films, against a bar of 3.5% and 19% for predicting no change", "least_change_taken_as_resolved": "7%"}, "dielectric constant κ": {"bar": "missed, with an error in a change of 37% (45% among films), against a bar of 15% and 90% for predicting no change", "least_change_taken_as_resolved": "57%"}, "Tauc gap": {"bar": "missed, with an error in a change of 23%, against a bar of 9% and 39% for predicting no change", "least_change_taken_as_resolved": "26%"}, "mean bond length": {"bar": "missed, with an error in a change of 2.7% among films, against a bar of 2% and 22% for predicting no change", "least_change_taken_as_resolved": "4%"}, "mean coordination number": {"bar": "missed, with an error in a change of 13% (15% among films), against a bar of 10% and 69% for predicting no change", "least_change_taken_as_resolved": "17%"}}}, "density_g_per_cm3": {"mean": 6.066, "standard_error": 0.051, "cells": 6}, "youngs_modulus_gpa": {"mean": 52.848, "standard_error": 2.41, "cells": 6}, "refractive_index": {"mean": 2.133, "standard_error": 0.015, "cells": 4}, "static_dielectric_constant": {"mean": 18.333, "standard_error": 1.34, "cells": 4}, "tauc_gap_ev": {"mean": 3.724, "standard_error": 0.019, "cells": 4}, "mean_coordination": {"mean": 4.432, "standard_error": 0.047, "cells": 6}, "mean_bond_length_angstrom": {"mean": 1.995, "standard_error": 0.005, "cells": 6}, "formation_energy_ev_per_atom": {"mean": -1.643, "standard_error": 0.006, "cells": 6}, "reuss_lower_bound_on_youngs_modulus_gpa": 47.067, "neighbours": {"Hf": {"O": {"number": 6.548, "median_distance_angstrom": 2.116}}, "O": {"Hf": {"number": 0.691, "median_distance_angstrom": 2.116}, "Te": {"number": 1.525, "median_distance_angstrom": 1.941}}, "Te": {"O": {"number": 3.866, "median_distance_angstrom": 1.941}}}, "spectrum": {"note": "Near and below the gap it includes the defect states that so fast a quench leaves.", "photon_energy_ev": [2.7, 3.2, 3.7, 4.2, 4.7, 5.2, 5.7, 6.2, 6.7], "epsilon_2": [0.022, 0.036, 0.083, 0.417, 1.402, 2.848, 4.253, 5.045, 5.338]}, "notes_on_the_results": {"remarks": ["HSE06's highest filled and lowest empty levels at Γ, which may be a defect's, lie 3.86, 3.52, 3.54, 2.21 eV apart in the cells. It puts the six levels on each side of the gap 0.88 eV further apart, on average, than r²SCAN does.", "Tauc's line is fitted to the cells' mean r²SCAN spectrum of independent electrons, raised by that much, where α is 30,000 to 200,000 cm⁻¹. α first reaches 10,000 cm⁻¹ at 3.85 eV and 100,000 cm⁻¹ at 4.60 eV.", "The cells' own indices are 2.144, 2.151, 2.087, 2.148, and those cells' mean density is 6.083 g/cm³."]}, "run_times": ["melt and quench on the learned potential PET-MAD-S 1.6 (with VASP's single points, to correct its pressure), 6 runs (99 to 102 atoms): 8,378 to 9,944 s each on 4 vCPUs (AMD EPYC).", "r²SCAN+rVV10 relaxation in VASP, 6 runs (99 to 102 atoms): 487 to 2,987 s each on 16 vCPUs (AMD EPYC, Intel Xeon).", "r²SCAN response to a field in VASP, 4 runs (99 to 102 atoms): 2,022 to 2,639 s each on 16 vCPUs (AMD EPYC).", "r²SCAN+rVV10 force constants in VASP, 4 runs (99 to 102 atoms): 553 to 1,057 s each on 16 vCPUs (AMD EPYC, Intel Xeon).", "r²SCAN+rVV10 elastic constants in VASP, 6 runs (99 to 102 atoms): 787 to 1,139 s each on 16 vCPUs (AMD EPYC, Intel Xeon).", "HSE06 levels in VASP, 4 runs (99 to 102 atoms): 146 to 288 s each on 16 vCPUs (AMD EPYC, Intel Xeon).", "r²SCAN optical spectrum in VASP, 4 runs (99 to 102 atoms): 608 to 1,183 s each on 16 vCPUs (AMD EPYC, Intel Xeon)."]}